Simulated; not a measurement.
{"step": "Co(CH2CHCH2)(CO)3* → Co(CH2CHCH)(CO)3* + H*", "covered_by": "I*, 8 in the cell, or 5.1 a nm²", "face": "CoSi(100)", "about": "Part of a network of reactions for the thermal atomic layer deposition of CoSi on itself. The slab was cut from the crystal at rev-vdW-DF2's lattice (a = 4.419 Å), and is 7.5 Å thick, with its lowest 50% of atoms held and Co and Si outermost. In rev-vdW-DF2 it had the lowest surface energy, by only 1 to 3%, of 29 endings of 6 low-index faces that aren't polar, each in its smallest cell, at chemical potentials midway between those of the film's equilibria with its two neighbouring solids. In rev-vdW-DF2's tests of this slab with Cl, CO and an adatom, a finer k-mesh than the energies' moved an energy of adsorption by up to 0.008 eV (0.5%), a wider cell (where the site was the same) by 0.005 eV (0.3%), and more held layers by 0.01 eV (0.7%), where the percentages are of those energies' mean size. The clean slab has no moment in rev-vdW-DF2, but r²SCAN+rVV10 has a magnetic state that is 20 meV an atom lower, which isn't used.", "method": "Plane-wave PAW DFT in our DFT code. rev-vdW-DF2 made the structures and vibrations, from starts that learned potentials proposed, and r²SCAN+rVV10, optB88-vdW and RPBE are single points on those structures. optB88-vdW is close kin to rev-vdW-DF2, so their agreement shows little. RPBE has no dispersion, so it binds large fragments too weakly, to the slab and to each other. A star marks what is adsorbed. Energies are electronic, with no zero-point energy unless they say so. PET-MAD ran with D3 dispersion. The slab is Co64Si64, with its lowest 64 atoms held, in a cell of 1.56 nm² by 30 Å, with a dipole correction. Its k-mesh is 2×2 shifted for structures and 2×2 shifted for energies, which are extrapolated from a Gaussian smearing of 0.2 eV. Each energy had a search for lower electronic states. rev-vdW-DF2's also tested for a magnet, and the other methods have spin only where it found one. In a bond or a structure the slab's atoms are marked (s) and the layer's (l), and z is from the slab's highest atom under the layer alone. Atoms count as bonded within 1.22 times the sum of their covalent radii plus 0.1 Å, and hollows of different stacking aren't told apart. Wavenumbers are with the slab held still, so by the reduced mass the stretch of a bond to one of its atoms is too low, by up to about half where that atom is much the lighter. The layer is held still too, so the stretch of a heavy atom's bond to one of its light atoms can be several times too low. The layer's copies are spectators, and whatever the equation names is added to them. Every structure has that same count, which stay whole on the slab but are arranged anew, and its energy is taken against the layer alone, as its own search arranged it, which needn't be the lowest way. What is added can squeeze the spectators into the rest of a small cell, which can cost more than on a wide face at this coverage. Only a metal atom that is added, bare or in a complex, may bond to spectators, and not if one of its ligands is their like. Any other bond to one counts as another species, and so as another step. Whether such a layer would form, or last at a process's temperature, isn't tested here. Each reactant and product is at its lowest found, in a cell of its own with the whole layer. But Co(CH2CHCH2)(CO)3* was sought by landing the free molecule, so a lower form may lie behind a barrier. A path may pass through such a form, and the values still count from the given one.", "the_layer_alone_in_rev-vdW-DF2": {"copies_by_their_bonds": {"I to 1 Co and 1 Si": 8}}, "search": "The learned potential PET-MAD began 18 scans and 40 guesses with the bonds half made, tried tops in 112 further arrangements of the spectators, and refined the lowest. A further search put DFT's top on the clean face among the spectators. DFT tried only the lowest few paths, and a lower one may exist. Moves between sites, of the spectators too, are taken to be faster than the step.", "known_errors": ["Against 15 barriers of small molecules on Ru, Rh, Ir and NiAl, derived from measurements (three are those of functionals that match molecular beams, one of them RPBE), the mean absolute error was 0.41 eV (46% of the mean size) in rev-vdW-DF2, 0.50 (55%) in r²SCAN+rVV10, 0.35 (39%) in optB88-vdW and 0.16 (18%) in RPBE. On average rev-vdW-DF2 put the 7 from the gas 0.56 eV (77%) too low, the 5 splittings on the surface 0.29 eV (31%) too low and the 3 recombinations 0.28 eV (22%) too high. In rev-vdW-DF2, 29 differences between them of over 0.2 eV (0.87 on average) were 58% off, and 86% had the right sign. So rev-vdW-DF2 missed our pass mark (0.2 eV and 25%, with differences under 50% off and 85% right in sign). RPBE met it. Trends between faces are barely tested. No measured case had a halogen, a precursor or a large ligand, or was on Mo or a silicide.", "In all 26 whole reactions that were checked against tabulated enthalpies (of metal halides, carbonyls and RuO₄), all four methods put the way from the gaseous precursor to the film too far uphill, by a mean 1.6 to 1.9 eV a molecule (47% to 57% of the mean size). Their spread doesn't show this error, and how it's shared among the steps is unknown.", "That check is of clean faces. Among spectators only two values were checked, water's binding among O on Ru and CO's barrier to burning among O on Rh (with 0.44 of a layer, against the measured 0.5), and the mean absolute error was 0.18 eV (20% of the mean size) in rev-vdW-DF2, 0.33 (37%) in r²SCAN+rVV10, 0.18 (21%) in optB88-vdW and 0.27 (30%) in RPBE. These are too few for a pass.", "A lower arrangement may exist. A fragment that is no step's reactant has seldom had such a start.", "Of 161 random states and tops on covered faces, a search twice as long from another seed found one lower by over 0.1 eV for 29 (18%), by 1.12 eV at most, and only a higher one for 25. It found one for 1 of the 2 that had none.", "In 14 random cases with no spin in the narrower cells, VASP's r²SCAN+rVV10 gave the saddles' heights over their two ends within 0.008 eV of this program's on average (1.0% of their mean size), and 0.04 eV at worst."], "outcome": "The top is a saddle that was converged on DFT's forces, with a negative curvature along its mode. DFT relaxations from its two sides gave the structures before and after it. Those could stop at 0.05 eV/Å, so either may be a shelf and no true minimum.", "top_above_the_reactants_eV": {"covered": {"rev-vdW-DF2": 1.72, "r²SCAN+rVV10": 1.73, "optB88-vdW": 1.93, "RPBE": 3.9, "range": "2.18 eV, 94% of their mean size (0.21 eV without RPBE)"}, "clean": {"rev-vdW-DF2": 0.55, "r²SCAN+rVV10": 0.59, "optB88-vdW": 0.54, "RPBE": 0.28}}, "top_above_the_free_molecule_eV": {"covered": {"rev-vdW-DF2": 1.34, "r²SCAN+rVV10": 1.28, "optB88-vdW": 1.39, "RPBE": 4.08, "range": "2.80 eV, 138% of their mean size (0.11 eV without RPBE)", "signs": "agree"}, "clean": {"rev-vdW-DF2": -1.46, "r²SCAN+rVV10": -1.76, "optB88-vdW": -1.4, "RPBE": 0.11}}, "rise_of_the_top_from_the_clean_face_eV": {"rev-vdW-DF2": 2.79, "r²SCAN+rVV10": 3.04, "optB88-vdW": 2.8, "RPBE": 3.97, "range": "1.18 eV, 37% of their mean size (0.25 eV without RPBE)", "signs": "agree"}, "rates": {"about": "By transition-state theory, at kT/h over the highest in free energy of the top and the two sides, with no tunnelling, diffusion or count of equivalent paths. Where two fragments meet, a constant is per site, and is to be multiplied by both coverages. The adsorbate's atoms vibrate harmonically on a rigid slab, with imaginary modes and those under 50 cm⁻¹ raised to that, which understates the entropy of what is loosely bound. They leave out the layer's own vibrations and the entropy of its arrangements. The products apart have no energy here, so no rise to them is counted.", "°C": [200, 300, 400], "forward": {"rev-vdW-DF2_zero_point_change_to_the_top_eV": -0.13, "rev-vdW-DF2_prefactor_over_the_top_at_300_°C_per_s": "1.8e+10", "log10_rate_constant_per_s": {"rev-vdW-DF2": [-6.7, -3.7, -1.6], "r²SCAN+rVV10": [-6.7, -3.8, -1.7], "optB88-vdW": [-8.8, -5.5, -3.2], "RPBE": [-29.9, -22.9, -17.9], "range": [23.2, 19.2, 16.3], "range_without_RPBE": [2.1, 1.8, 1.6]}}, "from_the_gas": {"about": "Of an ideal gas that is trapped at every collision, and then either leaves or takes this step, on 15 sites a nm². It assumes a free way to where the path begins, which may be a ready hole in the layer, so the real chance may be orders of magnitude lower.", "collisions_per_site_and_s_at_10_Pa": [6000.0, 5400.0, 5000.0], "log10_chance_per_collision_if_the_way_in_is_free": {"rev-vdW-DF2": [-20.4, -18.0, -16.2], "r²SCAN+rVV10": [-19.8, -17.4, -15.8], "optB88-vdW": [-21.0, -18.4, -16.6], "RPBE": [-49.6, -42.1, -36.7], "range": [29.8, 24.7, 20.9], "range_without_RPBE": [1.2, 1.0, 0.8]}}}, "in_rev-vdW-DF2": {"apart": {"Co(CH2CHCH2)(CO)3*": "it lies clear of the slab"}, "along_the_path": {"before": {"eV_against_the_top_on_the_structures_mesh": -0.02, "parting_C2–H4_Å": 1.26, "bonded": "Co to 1 Co and 1 Si; C to 1 Co and 1 Si; H to 1 Co; C to 1 Co"}, "top": {"eV_against_the_top_on_the_structures_mesh": 0.0, "parting_C2–H4_Å": 1.47, "bonded": "Co to 1 Co and 1 Si; C to 1 Co and 1 Si; H to 1 Co; C to 1 Co"}, "after": {"eV_against_the_top_on_the_structures_mesh": -0.25, "parting_C2–H4_Å": 2.34, "bonded": "Co to 1 Co and 1 Si; C to 1 Co and 1 Si; H to 1 Co and 1 Si; C to 1 Co"}}, "at_the_top": {"bonds_to_the_slab_Å": {"Co1–Si(s)": [2.49], "Co1–Co(s)": [2.7], "C2–Co(s)": [2.01], "C2–Si(s)": [2.19], "H4–Co(s)": [1.5], "C10–Co(s)": [1.81]}, "own_bonds_Å": {"Co1–C2": 2.34, "Co1–C5": 1.99, "C2–C5": 1.44, "Co1–C7": 2.08, "C5–C7": 1.41, "Co1–C10": 2.17, "C10–O11": 1.17, "Co1–C12": 1.78, "C12–O13": 1.15, "Co1–C14": 1.76, "C14–O15": 1.15}, "bader_charge_e": -0.52, "bader_charges_e": {"Co1": 0.57, "C2": -0.47, "C5": -0.06, "C7": -0.12, "C10": 0.77, "O11": -1.13, "C12": 0.93, "O13": -1.13, "C14": 1.0, "O15": -1.1}, "work_function_eV": {"the_layer_alone": 5.25, "with_it": 5.05}, "wavenumbers_cm-1": "442i 61 76 87 94 108 124 132 143 159 195 228 289 337 370 401 411 416 437 442 449 496 512 521 558 591 614 786 885 925 959 1013 1109 1198 1270 1362 1455 1826 1942 1987 2034 2983 3006 3036 3134", "to_the_nearest_spectators_Å": ["H3–I(l) 2.54", "C10–I(l) 3.26", "O13–I(l) 3.28"], "structure_Å": "Co1 0.00 0.00 2.38; C2 -1.62 1.56 1.74; H3 -2.58 1.18 2.10; H4 -1.95 2.94 1.36; C5 -0.72 1.79 2.85; H6 -1.15 1.84 3.85; C7 0.66 1.96 2.64; H8 1.33 2.16 3.47; H9 1.02 2.25 1.65; C10 2.03 -0.34 1.68; O11 2.98 -0.22 2.35; C12 -1.25 -1.22 2.70; O13 -2.06 -1.88 3.19; C14 0.68 -0.36 3.96; O15 1.07 -0.53 5.03; Si(s) -0.92 0.32 0.08; Co(s) 1.24 -0.65 0.07; Co(s) -1.91 2.43 -0.05; I(l) -5.13 1.14 2.10; I(l) 1.49 -3.41 2.63; I(l) -1.92 -5.02 2.24"}}, "notes": ["Co(CH2CHCH2)(CO)3* is bound differently on the clean face (Co to 2 Co and 1 Si; C to 1 Co (×2); C to 1 Co and 1 Si; O to 1 Si), so the two faces' values are of unlike states.", "In RPBE the reactant lies above the free molecule at this structure, so barriers and rates from that state mean little there."], "doubts": ["Some of these results are doubtful; see the notes after them."], "notes_on_the_results": {"doubts": ["Co(CH2CHCH2)(CO)3* on the clean face has a moment, but r²SCAN+rVV10 would make the whole slab a magnet. So that method ran without spin, and its energy includes rev-vdW-DF2's change with spin, of -0.00 eV.", "In rev-vdW-DF2 2 of 6 starts of Co(CH2CHCH2)(CO)3* on the clean face didn't stay as they were. The lowest of those became Co(CH2CHCH2)(CO)2* + CO*, 0.00 eV below the given state, which may be short-lived.", "The clean face's top has a moment, but r²SCAN+rVV10 would make the whole slab a magnet. So that method ran without spin, and its energy includes rev-vdW-DF2's change with spin, of -0.00 eV."]}, "run_times": ["a search for a fragment's layers with the learned potential PET-MAD (144 atoms): 2,284 s on 16 vCPUs (AMD EPYC).", "anneals by molecular dynamics, and relaxations with a learned potential, and not DFT (136 atoms): 52 s on one shared H100.", "relaxations with a learned potential, and not DFT (136 atoms): 1 s on one shared H100.", "rev-vdW-DF2 relaxation of a slab in our DFT code, 4 runs (136 atoms): 80 to 215 s each on 16 vCPUs (AMD EPYC, Intel Xeon).", "rev-vdW-DF2 single point on a slab in our DFT code, with a search for lower electronic states, 4 runs (136 to 151 atoms): 86 to 1,634 s each on 16 vCPUs (AMD EPYC, Intel Xeon).", "a search for a fragment's poses with the learned potential PET-MAD (143 atoms): 3,067 s on 16 vCPUs (AMD EPYC).", "a search for a step's saddles with the learned potential PET-MAD, 3 runs (143 to 151 atoms): 493 to 4,054 s each on 16 vCPUs (AMD EPYC, Intel Xeon).", "a search for a fragment's poses among spectators with the learned potential PET-MAD (151 atoms): 1,588 s on 16 vCPUs (Intel Xeon).", "rev-vdW-DF2 search for a saddle and its ends in our DFT code, with the learned potential PET-MAD choosing the steps, 3 runs (151 atoms): 1,061 to 4,334 s each on 16 vCPUs (AMD EPYC, Intel Xeon).", "r²SCAN+rVV10 single point on a slab in our DFT code, with a search for lower electronic states, 2 runs (136 to 151 atoms): 254 to 488 s each on 16 vCPUs (AMD EPYC, Intel Xeon).", "optB88-vdW single point on a slab in our DFT code, with a search for lower electronic states, 2 runs (136 to 151 atoms): 69 to 174 s each on 16 vCPUs (AMD EPYC, Intel Xeon).", "RPBE single point on a slab in our DFT code, with a search for lower electronic states, 2 runs (136 to 151 atoms): 54 to 123 s each on 16 vCPUs (AMD EPYC, Intel Xeon).", "rev-vdW-DF2 force constants of an adsorbate by finite differences in our DFT code, 3 runs (151 atoms): 1,269 to 2,836 s each on 16 vCPUs (AMD EPYC, Intel Xeon)."]}